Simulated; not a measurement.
{"material": "amorphous SiO₂/largely crystalline HfO₂ with an oxide layer of 50% Sc and 50% Tc", "family": "dipole layers between amorphous silica and largely crystalline hafnia", "design": {"dopant": "Sc", "codopant": "Tc", "share": 50}, "added_cations_1e14_per_cm2": {"Sc": 3.63, "Tc": 3.63}, "method": "Learned potentials made this structure. NEP89 quenched the two films, and PET-MAD relaxed them, and then, with every mass set to 25 u, melted the middle of the stack at 5000 K, held it at 3200 K for 4.5 ps, cooled it to 1400 K in 9 ps and then to 100 K, and relaxed it. r²SCAN at 500 eV (PAW, Γ point, dipole correction) then relaxed it for up to 12 steps, towards 0.12 eV/Å. Atoms tagged 0 stayed where the potentials put them, and those tagged 2 moved as one body. The undoped stacks' and crystalline oxides' values were calculated beforehand in the DFT code, with the same PAW files. A threshold shift is the vacuum step of a blank, which is the same stack with a layer of HfO₂, less this stack's. In trials with Tc alone, no chain of bonds joined the silica to the hafnia in 8 of 11 cells. The shift of such a cell is that of two separate faces with the oxide between them, and not of a bonded gate stack.", "check_against_measurements": "This method missed its check: for six elements, differences between mean shifts were 0.32 V off, where 0.25 was allowed and predicting no change gives 0.44. That supports a large change's direction, and not its size. The other quantities are unchecked. Measured with Sc alone, in other stacks: −0.05 V for a whole film of its oxide, with fixed charge taken out (Adachi et al., ECS Transactions 11(4), 157, 2007). No measured shift was compared for Tc.", "limits": "There is no silicon channel, gate metal or fixed charge, and the layer was put at the interface by hand. The potentials have no explicit long-range electrostatics. PET-MAD's energies favour large dipoles more than r²SCAN's do, so it probably exaggerates differences between layers. The slab's free faces can set its gap. The melt's height is fixed by an assumed volume for each oxide, which the added thickness mostly repeats.", "note": "This is one small glass. Its step scatters from glass to glass by 0.6 to 1.2 V, depending on the layer, so only the mean of many is a prediction. A state's shares are as the DFT code divides it among the atoms, and another division would give other shares.", "zero_of_the_shifts": "The blank only adds HfO₂ to HfO₂, which should shift nothing, yet its vacuum step lies 0.26 ± 0.05 V from that of the stack with no layer, for an unknown cause. So the zero of these shifts is unsure by about that much, and those from the blank were mostly more negative than the measured ones. This layer's mean shift is negative from the blank and positive from the stack with no layer, so the calculation doesn't show which way it moves a threshold.", "threshold_shift_of_all_cells_V": {"mean": -0.241, "standard_error": 0.084, "cells": 105, "mean_from_the_stack_with_no_layer": 0.039}, "r2SCAN": {"vacuum_step_hafnia_less_silica_eV": 0.067, "slab_gap_eV": 0.41, "highest_filled_state_shares": {"O": 0.94, "Si": 0.0, "Hf": 0.04, "Tc": 0.0, "Sc": 0.01}, "lowest_empty_state_shares": {"O": 0.5, "Si": 0.01, "Hf": 0.01, "Tc": 0.48, "Sc": 0.01}, "threshold_shift_V": -1.675, "largest_force_left_eV_per_angstrom": 0.107, "dopants": {"Sc": {"effective_coordination_number": 4.17, "oxygen_bond_angstrom": 2.042, "share_of_its_oxygens_on_Si": 0.13, "share_of_its_oxygens_on_Hf": 0.73}, "Tc": {"effective_coordination_number": 4.05, "oxygen_bond_angstrom": 1.726, "share_of_its_oxygens_on_Si": 0.06, "share_of_its_oxygens_on_Hf": 0.41}}, "Si_O_Si_bridges": 46, "oxygens_on_one_Si": 4, "O_O_bonds": 0}, "structure_from_the_learned_potentials": {"cell_angstrom": [10.5, 10.5, 30.0], "elements": "O O O Si O Si O Si O O O Si Si O Si O Si O O Si O O O Si Si O O O Si Si O Si O Si O Si O Si O Si O O Si O Si O O O O Si O O O O O O O O O O Si O Si O Si O O O O O Si O Hf Hf O Hf O O O O O O Hf O Hf Hf O Hf O Hf O O O O O Hf Hf Hf O O Hf O Hf O O O O Hf Hf O O O Hf O O O Hf O O Hf O O O Hf O O O O O O Hf O Hf O O O Hf O O Hf O O Hf O O Tc O O O O O O O Tc Sc Tc O O Sc Tc O O O O O O O Sc O Sc O O", "tags": "1110100110100011111010010000001110010101011001001011010100111100100011102221121221221211112211121112121211212121221211222122212121112122121212211111111111111111111111111111", "positions_angstrom": [[2.45, 5.909, 9.719], [4.427, 2.366, 11.62], [4.426, 0.574, 9.621], [3.048, 6.274, 8.283], [6.07, 6.368, 9.86], [3.704, 4.766, 5.818], [3.866, 1.414, 7.328], [4.534, 0.8, 11.217], [1.073, 9.404, 12.406], [5.513, 8.206, 5.203], [6.276, 4.817, 11.815], [8.765, 9.824, 6.136], [5.03, 0.634, 8.145], [2.208, 0.648, 5.379], [2.342, 9.286, 11.458], [5.93, 0.053, 11.657], [5.664, 7.492, 8.781], [8.087, 9.287, 10.921], [8.424, 1.321, 9.679], [8.962, 6.721, 6.327], [6.222, 7.825, 11.999], [8.94, 5.704, 7.607], [10.147, 10.12, 5.291], [2.637, 6.245, 11.266], [7.987, 1.631, 8.122], [7.657, 6.452, 5.356], [0.04, 3.918, 8.764], [5.44, 9.821, 7.254], [5.764, 9.775, 5.647], [8.961, 4.293, 8.403], [3.39, 10.428, 11.939], [6.502, 9.155, 11.083], [1.074, 1.472, 9.051], [3.611, 1.467, 5.728], [2.461, 5.691, 5.215], [6.624, 6.378, 11.388], [8.666, 0.412, 7.326], [9.555, 2.213, 12.303], [1.766, 6.825, 7.462], [1.031, 10.337, 8.934], [6.324, 6.992, 7.401], [8.064, 4.15, 9.744], [3.197, 3.445, 11.888], [6.371, 1.542, 8.195], [6.106, 6.777, 5.795], [9.372, 0.629, 11.956], [8.414, 3.063, 7.473], [5.112, 5.533, 5.392], [2.105, 9.564, 9.862], [1.471, 6.856, 5.853], [6.01, 8.878, 9.553], [10.133, 9.858, 9.582], [4.819, 0.511, 5.051], [2.608, 3.179, 13.364], [8.879, 8.308, 6.732], [3.552, 5.076, 11.891], [3.632, 4.993, 7.438], [3.628, 3.132, 5.405], [3.05, 7.78, 11.547], [0.002, 2.813, 11.172], [9.001, 0.022, 10.477], [8.261, 6.02, 11.477], [1.202, 9.896, 5.798], [1.726, 8.403, 5.318], [7.811, 4.419, 11.322], [1.096, 9.805, 7.402], [4.09, 7.516, 8.481], [7.354, 10.024, 5.319], [8.268, 3.192, 12.246], [2.292, 3.31, 10.496], [0.872, 2.909, 9.808], [10.402, 6.494, 5.585], [4.107, 9.371, 24.515], [9.364, 9.366, 24.527], [5.254, 0.618, 24.949], [9.288, 6.021, 20.928], [2.724, 9.348, 19.744], [0.328, 2.366, 23.13], [1.093, 6.133, 11.955], [5.58, 5.87, 23.13], [5.25, 4.121, 24.944], [1.978, 4.056, 21.261], [4.103, 5.868, 24.514], [8.11, 2.366, 22.944], [0.674, 9.557, 20.207], [1.445, 0.618, 23.412], [7.885, 5.558, 19.534], [9.676, 3.319, 15.448], [9.532, 8.154, 20.293], [5.986, 6.362, 20.281], [0.331, 9.368, 23.132], [8.105, 5.87, 22.943], [8.86, 1.73, 16.591], [4.491, 2.914, 19.424], [6.125, 4.301, 21.316], [1.44, 7.617, 23.408], [5.852, 2.362, 20.826], [4.972, 2.038, 17.632], [8.656, 9.76, 15.346], [2.814, 0.623, 24.887], [8.141, 3.838, 18.489], [0.007, 7.612, 24.942], [4.529, 9.764, 20.18], [5.25, 7.618, 24.945], [4.453, 4.058, 16.419], [6.654, 0.429, 21.306], [8.068, 0.618, 24.905], [2.334, 6.025, 20.764], [4.104, 2.368, 24.517], [1.354, 0.829, 21.223], [2.853, 5.865, 22.925], [3.856, 6.913, 16.59], [1.441, 4.116, 23.41], [2.859, 9.379, 22.927], [7.32, 7.402, 21.425], [5.585, 9.371, 23.135], [2.646, 2.244, 20.621], [0.396, 5.633, 19.656], [2.81, 4.119, 24.883], [9.362, 2.364, 24.526], [0.325, 5.865, 23.126], [2.124, 4.772, 16.619], [8.065, 7.619, 24.9], [6.695, 4.119, 23.426], [0.007, 4.115, 24.944], [4.195, 1.044, 21.134], [2.857, 2.366, 22.926], [2.72, 5.353, 18.83], [2.811, 7.62, 24.877], [0.568, 10.205, 18.388], [7.912, 9.313, 20.692], [7.154, 6.164, 16.751], [9.359, 5.864, 24.526], [3.412, 1.636, 16.419], [8.064, 4.117, 24.9], [8.114, 9.376, 22.944], [0.874, 4.157, 18.282], [0.011, 0.615, 24.947], [1.336, 7.62, 21.326], [6.699, 0.619, 23.429], [6.077, 8.484, 19.728], [5.584, 2.368, 23.136], [6.694, 7.619, 23.427], [0.893, 2.657, 16.234], [5.487, 5.785, 14.56], [7.977, 0.204, 16.616], [7.939, 6.893, 14.23], [9.51, 4.181, 21.47], [7.85, 4.129, 14.89], [5.224, 5.589, 18.474], [9.906, 2.991, 19.111], [10.376, 7.769, 14.121], [2.273, 6.537, 14.44], [0.775, 6.387, 13.728], [2.696, 3.196, 15.376], [3.836, 5.451, 17.363], [10.02, 2.034, 13.836], [6.666, 3.063, 17.461], [0.033, 10.123, 13.944], [7.082, 5.741, 15.109], [8.014, 9.959, 18.141], [7.607, 2.479, 19.919], [6.353, 0.598, 16.246], [9.397, 0.192, 20.713], [1.083, 10.46, 15.398], [5.08, 0.39, 18.663], [4.152, 6.8, 20.711], [9.389, 2.268, 20.974], [0.019, 4.933, 14.342], [1.514, 0.842, 17.124], [9.607, 4.482, 17.11], [1.938, 2.457, 18.754]]}, "structure_after_r2SCAN": {"cell_angstrom": [10.5, 10.5, 30.0], "elements": "O O O Si O Si O Si O O O Si Si O Si O Si O O Si O O O Si Si O O O Si Si O Si O Si O Si O Si O Si O O Si O Si O O O O Si O O O O O O O O O O Si O Si O Si O O O O O Si O Hf Hf O Hf O O O O O O Hf O Hf Hf O Hf O Hf O O O O O Hf Hf Hf O O Hf O Hf O O O O Hf Hf O O O Hf O O O Hf O O Hf O O O Hf O O O O O O Hf O Hf O O O Hf O O Hf O O Hf O O Tc O O O O O O O Tc Sc Tc O O Sc Tc O O O O O O O Sc O Sc O O", "tags": "1110100110100011111010010000001110010101011001001011010100111100100011102221121221221211112211121112121211212121221211222122212121112122121212211111111111111111111111111111", "positions_angstrom": [[2.439, 5.907, 9.71], [4.441, 2.365, 11.6], [4.429, 0.558, 9.618], [3.048, 6.274, 8.283], [6.058, 6.35, 9.85], [3.704, 4.766, 5.818], [3.866, 1.414, 7.328], [4.534, 0.795, 11.214], [1.081, 9.331, 12.387], [5.513, 8.206, 5.203], [6.284, 4.803, 11.8], [8.765, 9.824, 6.136], [5.03, 0.634, 8.145], [2.208, 0.648, 5.379], [2.352, 9.275, 11.445], [5.92, 0.035, 11.654], [5.662, 7.484, 8.781], [8.086, 9.284, 10.921], [8.427, 1.311, 9.673], [8.962, 6.721, 6.327], [6.23, 7.804, 11.984], [8.94, 5.704, 7.607], [10.147, 10.12, 5.291], [2.651, 6.258, 11.25], [7.987, 1.631, 8.122], [7.657, 6.452, 5.356], [0.04, 3.918, 8.764], [5.44, 9.821, 7.254], [5.764, 9.775, 5.647], [8.961, 4.293, 8.403], [3.373, 10.441, 11.928], [6.504, 9.141, 11.081], [1.058, 1.464, 9.047], [3.611, 1.467, 5.728], [2.461, 5.691, 5.215], [6.637, 6.361, 11.369], [8.666, 0.412, 7.326], [9.579, 2.203, 12.273], [1.766, 6.825, 7.462], [1.028, 10.329, 8.932], [6.324, 6.992, 7.401], [8.053, 4.135, 9.727], [3.205, 3.443, 11.847], [6.371, 1.542, 8.195], [6.106, 6.777, 5.795], [9.422, 0.621, 11.914], [8.414, 3.063, 7.473], [5.112, 5.533, 5.392], [2.108, 9.564, 9.851], [1.471, 6.856, 5.853], [6.023, 8.867, 9.547], [10.128, 9.834, 9.558], [4.819, 0.511, 5.051], [2.576, 3.178, 13.298], [8.879, 8.308, 6.732], [3.554, 5.077, 11.863], [3.632, 4.993, 7.438], [3.628, 3.132, 5.405], [3.098, 7.785, 11.51], [0.038, 2.834, 11.169], [9.007, 0.006, 10.458], [8.27, 5.994, 11.445], [1.202, 9.896, 5.798], [1.726, 8.403, 5.318], [7.808, 4.395, 11.306], [1.096, 9.805, 7.402], [4.09, 7.516, 8.481], [7.354, 10.024, 5.319], [8.268, 3.146, 12.193], [2.324, 3.3, 10.44], [0.884, 2.909, 9.792], [10.402, 6.494, 5.585], [4.104, 9.425, 24.41], [9.361, 9.42, 24.422], [5.251, 0.672, 24.844], [9.267, 6.095, 20.842], [2.719, 9.473, 19.61], [0.325, 2.42, 23.026], [1.101, 6.181, 11.942], [5.576, 5.924, 23.025], [5.247, 4.175, 24.84], [1.954, 4.087, 21.15], [4.1, 5.922, 24.41], [8.107, 2.42, 22.839], [0.649, 9.605, 20.112], [1.442, 0.672, 23.308], [7.857, 5.622, 19.437], [9.678, 3.296, 15.433], [9.514, 8.208, 20.184], [5.98, 6.392, 20.23], [0.328, 9.422, 23.027], [8.102, 5.924, 22.839], [8.88, 1.698, 16.536], [4.503, 2.957, 19.3], [6.101, 4.356, 21.202], [1.437, 7.671, 23.304], [5.844, 2.408, 20.726], [5.002, 2.084, 17.532], [8.64, 9.803, 15.122], [2.811, 0.677, 24.783], [8.136, 3.893, 18.426], [0.004, 7.666, 24.838], [4.532, 9.825, 20.073], [5.246, 7.672, 24.841], [4.462, 4.084, 16.338], [6.645, 0.487, 21.202], [8.065, 0.672, 24.801], [2.3, 6.061, 20.674], [4.101, 2.422, 24.412], [1.314, 0.896, 21.118], [2.85, 5.919, 22.821], [3.808, 6.94, 16.507], [1.438, 4.17, 23.305], [2.856, 9.433, 22.822], [7.32, 7.437, 21.335], [5.582, 9.425, 23.031], [2.631, 2.273, 20.529], [0.387, 5.687, 19.549], [2.807, 4.173, 24.778], [9.359, 2.418, 24.422], [0.322, 5.919, 23.022], [2.116, 4.818, 16.516], [8.062, 7.673, 24.796], [6.692, 4.173, 23.321], [0.004, 4.169, 24.84], [4.185, 1.094, 21.025], [2.854, 2.42, 22.822], [2.714, 5.355, 18.744], [2.808, 7.674, 24.773], [0.501, 10.235, 18.291], [7.897, 9.362, 20.638], [7.125, 6.066, 16.638], [9.356, 5.918, 24.421], [3.422, 1.649, 16.346], [8.061, 4.171, 24.795], [8.111, 9.43, 22.84], [0.869, 4.185, 18.212], [0.008, 0.669, 24.842], [1.324, 7.676, 21.21], [6.696, 0.673, 23.325], [6.071, 8.532, 19.667], [5.581, 2.422, 23.032], [6.691, 7.673, 23.322], [0.906, 2.66, 16.155], [5.478, 5.711, 14.42], [7.976, 0.196, 16.441], [7.929, 6.85, 14.135], [9.499, 4.247, 21.349], [7.86, 4.087, 14.751], [5.199, 5.671, 18.376], [9.9, 3.027, 19.006], [10.367, 7.766, 14.142], [2.26, 6.556, 14.405], [0.766, 6.409, 13.709], [2.713, 3.205, 15.328], [3.826, 5.472, 17.285], [10.045, 2.029, 13.796], [6.711, 3.097, 17.334], [0.033, 10.145, 13.916], [7.066, 5.677, 14.991], [8.015, 9.884, 17.918], [7.604, 2.544, 19.837], [6.369, 0.644, 16.092], [9.379, 0.24, 20.601], [1.08, 10.449, 15.358], [5.149, 0.454, 18.572], [4.116, 6.819, 20.546], [9.39, 2.322, 20.897], [0.037, 4.948, 14.288], [1.54, 0.84, 17.089], [9.608, 4.51, 17.01], [1.939, 2.481, 18.654]]}, "run_times": ["melt and quench of 2 cells with the learned potential PET-MAD, 64 runs (172 atoms): 2,296 to 7,483 s each on 4 vCPUs (AMD EPYC, Intel Xeon).", "r²SCAN relaxation, 128 runs (172 atoms): 174 to 1,281 s each on 16 vCPUs (AMD EPYC, Intel Xeon).", "HSE06 single point, 4 runs (172 atoms): 741 to 2,002 s each on 16 vCPUs (AMD EPYC, Intel Xeon)."]}